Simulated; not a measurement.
{"formula": "AgCuAl2O4", "space_group": "P-6m2", "property": "band gap under pressure", "method": {"name": "r²SCAN, from cells of slightly less and more volume with the shape and atoms relaxed, at 0 K", "program": "dft", "known_error": "In our tests of r²SCAN on nine mostly stiff crystals without moments, the gap's dE/d ln V was on average 1.0 eV from the measured one and its dE/dP 7 meV per GPa, though a soft crystal's error per GPa can be many times that."}, "notes": ["The remaining notes are on the crystal's structure and ground state.", "r²SCAN binds monovalent Cu in oxides too weakly against divalent Cu and the metal, by about 0.1 eV for each Cu atom in our test against measurement. So it makes Cu₂O unstable against CuO and Cu, though the real one is stable.", "r²SCAN puts Cu's and Ag's filled d levels too high, so such a compound's gap is typically 0.8 to 1.5 eV too narrow, and can close."], "structure": {"cell": {"a": 2.864, "c": 11.775}, "sites": [["Ag", "1a", 0, 0, 0], ["Cu", "1d", "1/3", "2/3", 0.5], ["Al", "2i", "2/3", "1/3", 0.2606], ["O", "2g", 0, 0, 0.1794], ["O", "2h", "1/3", "2/3", 0.3421]], "relaxed_in": "r²SCAN", "starting_structure": "a calculated one from the Open Quantum Materials Database"}, "values": {"gap_slope_with_pressure_meV_per_GPa": 24.0, "gap_slope_with_log_volume_eV": -4.23, "least_direct_gap_slope_with_log_volume_eV": -5.34, "hydrostatic_bulk_modulus_GPa": 176}, "ground_state": {"method": "r²SCAN", "program": "dft", "energy_above_hull_meV_per_atom": 26, "band_gap_eV": 1.26, "magnetic_order": "none"}, "notes_on_the_results": {"notes": ["With 2% less and more volume (steps of 0.02 in ln V), and the shape and atoms relaxed, the pressure changes by +3.67 and −3.38 GPa, which is a bulk modulus of 176 GPa. Each 1% of volume changes a by 0.40% and c by 0.21%.", "The r²SCAN gap changes by +86 meV when squeezed and by −84 meV when stretched, so dE/d ln V is −4.23 eV and dE/dP is 24.0 meV per GPa.", "The least direct gap changes by +108 meV when squeezed and by −106 meV when stretched, so its dE/d ln V is −5.34 eV and its dE/dP is 30.3 meV per GPa."]}, "run_times": {"this_property": ["r²SCAN relaxation in a fixed cell, 5 runs (8 atoms, 676 k-points): from 18 s to 45 s (both of those: 4 steps) on 4 vCPUs, summing to 2.5 min.", "r²SCAN single point with band energies, 3 runs (8 atoms, 128 k-points, bands at 48 k-points): 3 to 8 s each on 4 vCPUs, summing to 19 s.", "Together these used 11 vCPU-minutes."]}}